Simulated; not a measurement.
{"formula": "BaSrPtGe", "space_group": "R3m", "property": "electric field gradients and quadrupole couplings", "method": {"name": "r²SCAN+rVV10", "program": "dft", "known_error": "These runs use's own PAW data, which differ from the ground state's."}, "notes": ["The gradients are for atoms at rest. Vzz is the tensor's principal value of largest size. A coupling is the size of eQVzz/h, for the isotope's tabulated quadrupole moment Q (Stone, IAEA, INDC(NDS)-0833, 2021).", "Spin–orbit coupling is left out, which can move the gradients at and beside Pt. In our tests it moved some heavy elements' by next to nothing, and Bi's in Bi₂Se₃ by over half.", "We haven't compared a gradient at Pt with measurement, so the known error doesn't cover it."], "caution": "Some of these results are doubtful; see the notes after them.", "values": {"sites": {"Ba": {"Vzz_1e21_V_per_m2": -4.74, "asymmetry": 0.0, "isotope": "137Ba", "quadrupole_coupling_size_MHz": 27.0, "highest_NQR_line_MHz": 13.5}, "Sr": {"Vzz_1e21_V_per_m2": 0.97, "asymmetry": 0.0, "isotope": "87Sr", "quadrupole_coupling_size_MHz": 7.14, "highest_NQR_line_MHz": 1.19}, "Pt": {"Vzz_1e21_V_per_m2": 32.1, "asymmetry": 0.0, "Vzz_axis": "along c"}, "Ge": {"Vzz_1e21_V_per_m2": null}}}, "structure": {"cell": {"a": 4.424, "c": 25.242}, "sites": [["Ba", "3a", 0, 0, 0], ["Sr", "3a", 0, 0, 0.1616], ["Pt", "3a", 0, 0, 0.7507], ["Ge", "3a", 0, 0, 0.4182]], "relaxed_in": "r²SCAN+rVV10", "starting_structure": "a calculated one from the Alexandria database"}, "ground_state": {"method": "r²SCAN+rVV10", "program": "dft", "energy_above_hull_meV_per_atom": 101, "magnetic_order": "none"}, "notes_on_the_results": {"notes": ["In 10²¹ V/m², Vzz comes out as +0.26 (asymmetry 0.00) at Ge. That isn't given as a value, since it changes much with the k-points.", "By Löwdin's projections in the DFT code, Pt's d orbitals hold 9.06 electrons, and dxy + dx²−y² − (dxz + dyz)/2 − dz² is −0.12, with z along the axis of Vzz. These counts move charge from anions to cations, so they compare only between sites with like neighbours, and to about 0.03 electron. A positive imbalance makes Vzz more positive, but uneven p orbitals, which aren't counted, often outweigh it.", "The gradient at Pt is what is left of large parts that cancel.", "At Ba and Sr, a coarser mesh of k-points may change the gradient by up to a quarter, or by 0.04 × 10²¹ V/m² where it is small."]}, "run_times": {"this_property": ["r²SCAN+rVV10 single point with electric field gradients (4 atoms, 8,000 k-points): 2.9 min on 4 vCPUs (Intel Xeon).", "r²SCAN+rVV10 single point with electric field gradients on a coarser k-mesh as a check (4 atoms, 3,200 k-points): 86 s on 4 vCPUs (Intel Xeon).", "r²SCAN+rVV10 single point (4 atoms, 1,728 k-points): 66 s on 4 vCPUs (Intel Xeon).", "Together these used 22 vCPU-minutes."]}}